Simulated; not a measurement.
{"formula": "SrRhSi2", "space_group": "P2_1/m", "property": "relaxed structure and formation energy", "method": {"name": "r²SCAN", "program": "dft", "known_error": "On alloys and other crystals with few anions or none in our tests, it missed measured formation enthalpies by 0.05 eV per atom and volumes by 1.5% on average. Its competing phases and elements may have used one too. Put on one zero, their energies agreed within 0.13 meV per atom in nine of ten, but about one magnetic run in fifty ended in another state."}, "notes": ["A learned potential took the relaxation's first steps, and DFT finished it. No distortion of lower symmetry was looked for, except any that an order of spins or orbitals brings, so the crystal may be unstable against one.", "The hull is built from a list of measured and predicted phases of these elements, in the same method. Most of those were relaxed by a learned potential and then loosely by DFT, which in a few left the potential's cell as it was.", "In our tests the cohesive energies of 22 transition metals missed by 0.4 eV per atom on average, and a compound carries its elements' errors in proportion.", "The states at the Fermi level are averaged over about 0.1 eV.", "A label such as Si1 counts that element's sites, in the structure's order.", "The formation energy is relative to fcc Sr (ferromagnetic in r²SCAN, unlike the real metal; the moments lower that metal by about 8 meV per Sr atom), fcc Rh and diamond Si.", "Our list of phases has no other structure of this formula, so none was compared."], "values": {"formation_energy_eV_per_atom": -0.755, "energy_above_hull_meV_per_atom": 18, "cohesive_energy_eV_per_atom": 4.9, "band_gap_eV": 0.0, "states_at_fermi_level_per_eV_per_atom": 0.35, "unenhanced_sommerfeld_coefficient_mJ_per_K2_per_mol_of_atoms": 0.82, "density_g_per_cm3": 5.31, "volume_Å3_per_atom": 19.29, "magnetic_order": "none", "dimensions_of_bonding": 3, "is_polar": false, "nearest_neighbours_Å": {"Rh–Si": 2.38, "Si–Si": 2.49, "Sr–Si": 3.1}, "neighbours": {"Sr": "9 Si at 3.10 to 3.30 Å, 5 Rh (2 at 3.37, 1 at 3.46 and 2 at 3.56 Å) and 2 Sr at 3.83 Å [1 more Si at 3.91 Å]", "Rh": "5 Si (2 at 2.38, 1 at 2.41 and 2 at 2.49 Å), 2 Rh at 3.11 Å and 5 Sr (2 at 3.37, 1 at 3.46 and 2 at 3.56 Å)", "Si1": "2 Si at 2.49 Å, 1 Rh at 2.49 Å and 6 Sr at 3.16 to 3.30 Å", "Si2": "4 Rh (2 at 2.38, 1 at 2.41 and 1 at 2.49 Å), 2 Si at 2.59 Å and 3 Sr (1 at 3.10 and 2 at 3.14 Å)"}, "lowest_mixture_of_other_formulas": [{"formula": "SrRh2Si2", "space_group": "I4/mmm", "share_of_atoms": 0.625, "formation_energy_eV_per_atom": -0.983, "structure_is_by_analogy": true}, {"formula": "SrSi2", "space_group": "P4_132", "share_of_atoms": 0.375, "formation_energy_eV_per_atom": -0.424, "structure_is_from": "the Materials Project"}], "energy_above_that_mixture_meV_per_atom": 18}, "structure": {"cell": {"a": 4.625, "b": 4.05, "c": 8.422, "beta": 101.87}, "sites": [["Sr", "2e", 0.0812, 0.25, 0.1971], ["Rh", "2e", 0.3773, 0.25, 0.6095], ["Si", "2e", 0.4719, 0.25, 0.912], ["Si", "2e", 0.8317, 0.25, 0.5124]], "relaxed_in": "r²SCAN", "before_relaxation": {"source": "a calculated one from the Alexandria database", "space_group": "P2_1/m", "cell": {"a": 4.646, "b": 4.068, "c": 8.452, "beta": 101.76}, "sites": [["Sr", "2e", 0.0798, 0.25, 0.1966], ["Rh", "2e", 0.3783, 0.25, 0.6108], ["Si", "2e", 0.4716, 0.25, 0.9125], ["Si", "2e", 0.8328, 0.25, 0.5137]]}}, "notes_on_the_results": {"notes": ["The relaxed crystal is itself among the listed phases, one from Alexandria.", "No lower state came from starting with parallel or opposed spins."]}, "run_times": {"relaxation_and_ground_state": ["The learned potential PET-MAD, first guess at the structure, which DFT may not use (8 atoms): 13 s on 4 vCPUs (Intel Xeon).", "r²SCAN single point, 8 runs: from 5 s (8 atoms, 224 k-points, light settings) to 69 s (16 atoms, 112 k-points, spin-polarised, light settings) on 4 vCPUs, summing to 2.7 min.", "r²SCAN single point, 3 runs: from 10 s (8 atoms, 528 k-points) to 13 s (16 atoms, 112 k-points, spin-polarised, light settings) on 16 vCPUs, summing to 35 s.", "r²SCAN relaxation (8 atoms, 240 k-points, 6 steps): 29 s on 4 vCPUs (Intel Xeon Platinum 8488C).", "r²SCAN single point with band energies (8 atoms, 280 k-points, bands at 407 k-points): 15 s on 4 vCPUs (AMD EPYC 9R45).", "Together these used 24 vCPU-minutes."]}}